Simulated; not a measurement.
{"material": "TiAl(101) on HfO₂(100) (polar orthorhombic hafnia structure)", "family": "metal films on oxides and halides", "design": {"metal": "TiAl(101)", "substrate": "o-HfO2(100)"}, "interface": "TiAl(101) on HfO₂(100) (polar orthorhombic hafnia structure)", "metal_structure": "L1₀", "model": "A clean film on a clean face, at 0 K. It is strained to a common cell with at least six of its atoms to a layer, and never to a smaller one or a multiple of that, even where the two lattices match, so it usually meets the face at many different sites. The work of adhesion is the work to part them, or twice the metal's surface energy if that is less. The contact angle follows from it by the Young–Dupré equation.", "method": "r²SCAN+rVV10 with PAW at 450 eV, in the DFT code. The learned potential PET-MAD searched for the face's reconstruction and the film's placing, and DFT relaxed the lowest that it found, with the ceramic's lower half held and the film's outer layers rigid. There is no dipole correction. Each material's crystal and surface energy, and an insulator's band edges, were calculated once beforehand, and aren't among this design's timed runs.", "check_against_measurements": {"summary": "The work of adhesion was compared with published wetting, mostly read at second hand (Harding 1970, Ogino 1973, Li 1992, Gladkikh 2015, and others). Nearly all is of liquid drops, whose works were divided by 0.78, the median ratio of the liquids' measured tensions to the calculated surface energies. On 46 pairs, changes were 0.73 J/m² off, against 0.84 for predicting none, but changes of substrate alone were no better than predicting none, and Fe, Co and Ni on silica came out about 1 J/m² too low. So the least change is supported only for a change of metal. A single contact angle, fitted to all pairs, does better, at 0.60. Pairs that reacted in the laboratory were left out, though some are allowed here, such as Ti on MgO. The angle was not scored, and the height and the barrier are unchecked. Three pairs that were found later, on Y₂O₃ and BaTiO₃, were missed by 0.4 to 0.6 J/m², and leave those figures nearly as they are. Only 16 of the listed crystals were compared, so the rest are unchecked, as are films of Sb, Bi and compounds.", "properties": {"work of adhesion": {"bar": "missed, with an error in a change of 0.73 J/m² where at most 0.45 was allowed, and 73% of signs right where 80% were needed", "least_change_taken_as_resolved": "0.8 J/m²"}}, "failed": {"a work of adhesion's change between two substrates": "an error in a change of 0.68 J/m², against a bar of 0.45 and 0.60 for predicting no change"}}, "warnings": ["The film is perfectly ordered, and none of its elements is let gather at a face. Its contact angle is only formal."], "work_of_adhesion_J_per_m2": 2.09, "work_to_part_J_per_m2": 2.09, "work_to_part_before_sides_relax_J_per_m2": 3.15, "work_to_part_by_PET_MAD_J_per_m2": 1.71, "given_back_as_sides_relax_J_per_m2": {"film": 0.3, "ceramic": 0.77}, "contact_angle_degrees": 89, "metal_surface_energy_J_per_m2": 2.05, "ceramic_surface_energy_mean_of_both_faces_J_per_m2": 1.98, "first_layer_above_highest_ceramic_atom_angstrom": 1.43, "first_layer_to_nearest_ceramic_atom": {"Al–O": {"least_angstrom": 1.91, "mean_angstrom": 2.37, "film_atoms": 7, "film_atoms_near_the_least": 4, "near_means_within_angstrom": 0.35}, "Al–Hf": {"least_angstrom": 2.76, "mean_angstrom": 2.99, "film_atoms": 7, "film_atoms_near_the_least": 5, "near_means_within_angstrom": 0.35}, "Ti–O": {"least_angstrom": 1.93, "mean_angstrom": 2.1, "film_atoms": 7, "film_atoms_near_the_least": 7, "near_means_within_angstrom": 0.35}, "Ti–Hf": {"least_angstrom": 2.91, "mean_angstrom": 3.07, "film_atoms": 7, "film_atoms_near_the_least": 7, "near_means_within_angstrom": 0.35}}, "in_the_top_angstrom_of_a_cell_of_the_bare_face": "2 O and 1 Hf", "area_angstrom2": 101.3, "film_principal_strains": [0.0227, 0.0218], "angle_as_laid_between_film_shortest_in_plane_bond_and_face_shortest_repeat_degrees": 0.0, "k_mesh": [5, 2, 1], "electron_barrier_with_HSE06_edges_eV": 1.62, "ceramic_HSE06_gap_on_its_mesh_eV": 6.14, "barrier_range_over_the_middle_atoms_eV": 0.4, "barrier_definition": "The bulk's HSE06 conduction edge, lined up on the electrostatic potential at the slab's middle atoms, less the slab's r²SCAN+rVV10 Fermi level. The range is the span of those atoms' line-ups. That span is between single sites of a thin, relaxed slab, and isn't the mean's error. In 173 test designs the innermost atoms alone moved the mean by at most about 0.25 eV.", "bulk_HSE06_and_r2SCAN_edges_seconds_on_16_CPUs": 103, "crystals": ["HfO₂ is indexed in Pca21, with a = 5.230 Å, b = 5.018 Å, c = 5.045 Å, as DFT relaxed it. It started from the Materials Project's entry mp-685097, which PET-MAD relaxed first.", "TiAl is indexed in P4/mmm, with a = 2.806 Å, c = 4.057 Å, as DFT relaxed it. It started from the Materials Project's entry mp-1953, which PET-MAD relaxed first."], "structure_relaxed_by_PET_MAD": {"cell_angstrom": [[0.0, 5.045, 0.0], [-20.072, 0.0, 0.0], [0.0, 0.0, 29.546]], "elements": ["O", "O", "O", "O", "O", "O", "O", "O", "Hf", "Hf", "Hf", "Hf", "Hf", "Hf", "Hf", "Hf", "O", "O", "O", "O", "O", "O", "O", "O", "O", "O", "O", "O", "O", "O", "O", "O", "Hf", "Hf", "Hf", "Hf", "Hf", "Hf", "Hf", "Hf", "O", "O", "O", "O", "O", "O", "O", "O", "O", "O", "O", "O", "O", "O", "O", "O", "Hf", "Hf", "Hf", "Hf", "Hf", "Hf", "Hf", "Hf", "O", "O", "O", "O", "O", "O", "O", "O", "O", "O", "O", "O", "O", "O", "O", "O", "Hf", "Hf", "Hf", "Hf", "Hf", "Hf", "Hf", "Hf", "O", "O", "O", "O", "O", "O", "O", "O", "Ti", "Ti", "Ti", "Ti", "Ti", "Ti", "Ti", "Al", "Al", "Al", "Al", "Al", "Al", "Al", "Ti", "Ti", "Ti", "Ti", "Ti", "Ti", "Ti", "Al", "Al", "Al", "Al", "Al", "Al", "Al", "Ti", "Ti", "Ti", "Ti", "Ti", "Ti", "Ti", "Al", "Al", "Al", "Al", "Al", "Al", "Al", "Ti", "Ti", "Ti", "Ti", "Ti", "Ti", "Ti", "Al", "Al", "Al", "Al", "Al", "Al", "Al"], "positions_angstrom": [[-10.007, 1.264, 5.5], [-4.989, 1.264, 5.5], [-20.043, 1.264, 5.5], [-15.025, 1.264, 5.5], [-12.582, 3.974, 5.725], [-7.564, 3.974, 5.725], [-2.546, 3.974, 5.725], [-17.6, 3.974, 5.725], [-13.848, 2.541, 6.446], [-8.83, 2.541, 6.446], [-3.812, 2.541, 6.446], [-18.866, 2.541, 6.446], [-11.243, 0.1, 6.627], [-6.225, 0.1, 6.627], [-1.207, 0.1, 6.627], [-16.261, 0.1, 6.627], [-12.309, 1.667, 7.285], [-7.291, 1.667, 7.285], [-2.273, 1.667, 7.285], [-17.327, 1.667, 7.285], [-14.933, 3.818, 7.59], [-9.915, 3.818, 7.59], [-4.897, 3.818, 7.59], [-19.951, 3.818, 7.59], [-14.923, 1.307, 8.073], [-9.905, 1.307, 8.073], [-4.887, 1.307, 8.073], [-19.941, 1.307, 8.073], [-12.265, 4.288, 8.456], [-7.247, 4.288, 8.456], [-2.229, 4.288, 8.456], [-17.283, 4.288, 8.456], [-11.24, 2.564, 9.026], [-6.222, 2.564, 9.026], [-1.204, 2.564, 9.026], [-16.258, 2.564, 9.026], [-13.9, 0.035, 9.335], [-8.882, 0.035, 9.335], [-3.864, 0.035, 9.335], [-18.918, 0.035, 9.335], [-12.907, 1.83, 9.875], [-7.889, 1.83, 9.875], [-2.871, 1.83, 9.875], [-17.925, 1.83, 9.875], [-10.24, 3.781, 10.414], [-5.222, 3.781, 10.414], [-0.204, 3.781, 10.414], [-15.258, 3.781, 10.414], [-10.24, 1.258, 10.576], [-5.222, 1.258, 10.576], [-0.204, 1.258, 10.576], [-15.258, 1.258, 10.576], [-12.907, 4.334, 11.147], [-7.884, 4.344, 11.151], [-2.857, 4.319, 11.132], [-17.9, 4.335, 11.143], [-13.908, 2.544, 11.605], [-8.86, 2.528, 11.605], [-3.876, 2.54, 11.612], [-18.918, 2.536, 11.597], [-11.211, 0.031, 11.928], [-6.198, 0.042, 11.953], [-1.173, 0.006, 11.93], [-16.226, 0.025, 11.953], [-12.26, 1.798, 12.514], [-7.187, 1.826, 12.504], [-2.2, 1.762, 12.493], [-17.239, 1.806, 12.506], [-14.9, 3.794, 13.022], [-9.888, 3.786, 12.984], [-4.875, 3.807, 12.993], [-19.891, 3.794, 12.984], [-14.868, 1.258, 13.352], [-9.908, 1.231, 13.259], [-4.865, 1.28, 13.326], [-19.854, 1.248, 13.261], [-12.209, 4.369, 13.838], [-7.172, 4.365, 13.834], [-2.163, 4.303, 13.78], [-17.212, 4.394, 13.847], [-11.254, 2.575, 14.17], [-6.248, 2.586, 14.298], [-1.163, 2.52, 14.166], [-16.302, 2.565, 14.193], [-13.913, -0.02, 14.642], [-8.91, -0.044, 14.552], [-3.845, -0.012, 14.53], [-18.932, 0.018, 14.638], [-12.711, 1.765, 15.314], [-7.987, 1.747, 14.958], [-2.711, 1.687, 15.135], [-17.873, 1.858, 15.29], [-9.972, 3.419, 15.687], [-4.737, 3.475, 15.621], [-20.138, 3.584, 15.573], [-15.106, 3.445, 15.7], [-19.489, 7.122, 16.939], [-22.562, 6.728, 17.023], [-25.432, 7.186, 17.198], [-28.259, 7.099, 16.852], [-31.2, 7.158, 17.08], [-33.996, 7.117, 16.986], [-36.838, 7.125, 17.109], [-18.096, 4.63, 17.434], [-20.85, 4.598, 17.073], [-24.162, 4.57, 17.293], [-26.953, 4.605, 17.219], [-29.828, 4.636, 17.246], [-32.601, 4.614, 17.372], [-35.394, 4.681, 17.199], [-19.634, 3.635, 19.441], [-22.495, 3.675, 19.312], [-25.446, 3.671, 19.463], [-28.316, 3.639, 19.454], [-31.139, 3.669, 19.469], [-33.998, 3.644, 19.48], [-36.797, 3.68, 19.491], [-18.197, 6.237, 19.446], [-21.04, 6.18, 19.379], [-23.958, 6.206, 19.456], [-26.892, 6.19, 19.405], [-29.71, 6.214, 19.419], [-32.58, 6.223, 19.426], [-35.395, 6.217, 19.431], [-19.657, 5.299, 21.738], [-22.525, 5.299, 21.738], [-25.392, 5.299, 21.738], [-28.259, 5.299, 21.738], [-31.127, 5.299, 21.738], [-33.994, 5.299, 21.738], [-36.862, 5.299, 21.738], [-18.223, 7.821, 21.738], [-21.091, 7.821, 21.738], [-23.958, 7.821, 21.738], [-26.826, 7.821, 21.738], [-29.693, 7.821, 21.738], [-32.56, 7.821, 21.738], [-35.428, 7.821, 21.738], [-19.657, 6.932, 24.046], [-22.525, 6.932, 24.046], [-25.392, 6.932, 24.046], [-28.259, 6.932, 24.046], [-31.127, 6.932, 24.046], [-33.994, 6.932, 24.046], [-36.862, 6.932, 24.046], [-18.223, 4.409, 24.046], [-21.091, 4.409, 24.046], [-23.958, 4.409, 24.046], [-26.826, 4.409, 24.046], [-29.693, 4.409, 24.046], [-32.56, 4.409, 24.046], [-35.428, 4.409, 24.046]]}, "structure_relaxed_by_DFT": {"cell_angstrom": [[0.0, 5.045, 0.0], [-20.072, 0.0, 0.0], [0.0, 0.0, 29.546]], "elements": ["O", "O", "O", "O", "O", "O", "O", "O", "Hf", "Hf", "Hf", "Hf", "Hf", "Hf", "Hf", "Hf", "O", "O", "O", "O", "O", "O", "O", "O", "O", "O", "O", "O", "O", "O", "O", "O", "Hf", "Hf", "Hf", "Hf", "Hf", "Hf", "Hf", "Hf", "O", "O", "O", "O", "O", "O", "O", "O", "O", "O", "O", "O", "O", "O", "O", "O", "Hf", "Hf", "Hf", "Hf", "Hf", "Hf", "Hf", "Hf", "O", "O", "O", "O", "O", "O", "O", "O", "O", "O", "O", "O", "O", "O", "O", "O", "Hf", "Hf", "Hf", "Hf", "Hf", "Hf", "Hf", "Hf", "O", "O", "O", "O", "O", "O", "O", "O", "Ti", "Ti", "Ti", "Ti", "Ti", "Ti", "Ti", "Al", "Al", "Al", "Al", "Al", "Al", "Al", "Ti", "Ti", "Ti", "Ti", "Ti", "Ti", "Ti", "Al", "Al", "Al", "Al", "Al", "Al", "Al", "Ti", "Ti", "Ti", "Ti", "Ti", "Ti", "Ti", "Al", "Al", "Al", "Al", "Al", "Al", "Al", "Ti", "Ti", "Ti", "Ti", "Ti", "Ti", "Ti", "Al", "Al", "Al", "Al", "Al", "Al", "Al"], "positions_angstrom": [[-10.007, 1.264, 5.5], [-4.989, 1.264, 5.5], [-20.043, 1.264, 5.5], [-15.025, 1.264, 5.5], [-12.582, 3.974, 5.725], [-7.564, 3.974, 5.725], [-2.546, 3.974, 5.725], [-17.6, 3.974, 5.725], [-13.848, 2.541, 6.446], [-8.83, 2.541, 6.446], [-3.812, 2.541, 6.446], [-18.866, 2.541, 6.446], [-11.243, 0.1, 6.627], [-6.225, 0.1, 6.627], [-1.207, 0.1, 6.627], [-16.261, 0.1, 6.627], [-12.309, 1.667, 7.285], [-7.291, 1.667, 7.285], [-2.273, 1.667, 7.285], [-17.327, 1.667, 7.285], [-14.933, 3.818, 7.59], [-9.915, 3.818, 7.59], [-4.897, 3.818, 7.59], [-19.951, 3.818, 7.59], [-14.923, 1.307, 8.073], [-9.905, 1.307, 8.073], [-4.887, 1.307, 8.073], [-19.941, 1.307, 8.073], [-12.265, 4.288, 8.456], [-7.247, 4.288, 8.456], [-2.229, 4.288, 8.456], [-17.283, 4.288, 8.456], [-11.24, 2.564, 9.026], [-6.222, 2.564, 9.026], [-1.204, 2.564, 9.026], [-16.258, 2.564, 9.026], [-13.9, 0.035, 9.335], [-8.882, 0.035, 9.335], [-3.864, 0.035, 9.335], [-18.918, 0.035, 9.335], [-12.907, 1.83, 9.875], [-7.889, 1.83, 9.875], [-2.871, 1.83, 9.875], [-17.925, 1.83, 9.875], [-10.24, 3.781, 10.414], [-5.222, 3.781, 10.414], [-0.204, 3.781, 10.414], [-15.258, 3.781, 10.414], [-10.24, 1.258, 10.576], [-5.222, 1.258, 10.576], [-0.204, 1.258, 10.576], [-15.258, 1.258, 10.576], [-12.911, 4.355, 11.114], [-7.89, 4.364, 11.121], [-2.86, 4.336, 11.108], [-17.906, 4.358, 11.118], [-13.914, 2.54, 11.635], [-8.86, 2.526, 11.64], [-3.883, 2.542, 11.654], [-18.924, 2.533, 11.63], [-11.216, 0.033, 11.95], [-6.203, 0.052, 11.98], [-1.175, 0.004, 11.964], [-16.233, 0.031, 11.984], [-12.236, 1.833, 12.489], [-7.177, 1.851, 12.468], [-2.185, 1.786, 12.471], [-17.22, 1.846, 12.495], [-14.873, 3.812, 12.99], [-9.855, 3.8, 12.972], [-4.84, 3.839, 12.975], [-19.863, 3.801, 12.972], [-14.849, 1.282, 13.292], [-9.907, 1.246, 13.241], [-4.872, 1.312, 13.305], [-19.846, 1.258, 13.229], [-12.171, 4.387, 13.786], [-7.149, 4.387, 13.792], [-2.124, 4.328, 13.77], [-17.172, 4.424, 13.834], [-11.226, 2.595, 14.193], [-6.23, 2.627, 14.339], [-1.126, 2.518, 14.204], [-16.243, 2.575, 14.212], [-13.86, 0.024, 14.637], [-8.875, -0.026, 14.544], [-3.806, 0.039, 14.514], [-18.896, 0.062, 14.644], [-12.73, 1.768, 15.264], [-7.991, 1.764, 14.903], [-2.74, 1.735, 15.08], [-17.862, 1.88, 15.267], [-9.98, 3.469, 15.676], [-4.691, 3.501, 15.602], [-20.133, 3.653, 15.559], [-15.061, 3.574, 15.627], [-19.591, 7.123, 16.926], [-22.555, 6.734, 16.989], [-25.442, 7.178, 17.15], [-28.282, 7.105, 16.806], [-31.249, 7.206, 17.072], [-34.072, 7.159, 16.921], [-36.939, 7.053, 17.115], [-18.152, 4.62, 17.396], [-20.887, 4.582, 17.064], [-24.178, 4.552, 17.206], [-27.002, 4.614, 17.159], [-29.874, 4.675, 17.193], [-32.665, 4.642, 17.322], [-35.435, 4.685, 17.157], [-19.678, 3.621, 19.414], [-22.534, 3.684, 19.254], [-25.486, 3.716, 19.396], [-28.355, 3.681, 19.411], [-31.179, 3.72, 19.427], [-34.042, 3.647, 19.444], [-36.838, 3.702, 19.458], [-18.246, 6.23, 19.415], [-21.084, 6.176, 19.347], [-23.983, 6.214, 19.393], [-26.919, 6.216, 19.351], [-29.743, 6.249, 19.377], [-32.619, 6.242, 19.381], [-35.431, 6.228, 19.389], [-19.686, 5.312, 21.681], [-22.553, 5.312, 21.681], [-25.42, 5.312, 21.681], [-28.288, 5.312, 21.681], [-31.155, 5.312, 21.681], [-34.023, 5.312, 21.681], [-36.89, 5.312, 21.681], [-18.252, 7.835, 21.681], [-21.119, 7.835, 21.681], [-23.987, 7.835, 21.681], [-26.854, 7.835, 21.681], [-29.722, 7.835, 21.681], [-32.589, 7.835, 21.681], [-35.456, 7.835, 21.681], [-19.686, 6.945, 23.989], [-22.553, 6.945, 23.989], [-25.42, 6.945, 23.989], [-28.288, 6.945, 23.989], [-31.155, 6.945, 23.989], [-34.023, 6.945, 23.989], [-36.89, 6.945, 23.989], [-18.252, 4.422, 23.989], [-21.119, 4.422, 23.989], [-23.987, 4.422, 23.989], [-26.854, 4.422, 23.989], [-29.722, 4.422, 23.989], [-32.589, 4.422, 23.989], [-35.456, 4.422, 23.989]]}, "run_times": ["search of a film's placings with PET-MAD (152 atoms): 215 s on 16 vCPUs (AMD EPYC).", "r²SCAN+rVV10 relaxation of a slab, 5 runs (56 to 152 atoms): 48 to 893 s each on 16 vCPUs (AMD EPYC, Intel Xeon).", "r²SCAN+rVV10 levels of a slab (152 atoms): 177 s on 16 vCPUs (AMD EPYC)."]}